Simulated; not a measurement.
{"formula": "LaCeTaN4", "space_group": "Cmcm", "property": "relaxed structure and formation energy", "method": {"name": "r²SCAN", "program": "dft", "known_error": "On compounds other than oxides and halides in our tests, it missed measured formation enthalpies by 0.06 eV per atom and volumes by 1.6% on average. Its competing phases and elements may have used any of our builds. Put on one zero, their energies agreed within 0.13 meV per atom in nine of ten, but about one magnetic run in fifty ended in another state."}, "notes": ["A learned potential took the relaxation's first steps, and DFT finished it. No distortion of lower symmetry was looked for, except any that an order of spins or orbitals brings, so the crystal may be unstable against one.", "The values with spin–orbit coupling rest on a further run, with no atom moved. All the others leave it out.", "The hull is built from a list of measured and predicted phases of these elements, in the same method. Most of those were relaxed by a learned potential and then loosely by DFT, which in a few left the potential's cell as it was.", "In our tests the cohesive energies of 22 transition metals missed by 0.4 eV per atom on average, and a compound carries its elements' errors in proportion.", "A label such as N1 counts that element's sites, in the structure's order.", "The formation energy is relative to double hcp La, fcc Ce, bcc Ta and N₂ molecules.", "Our list of phases has no other structure of this formula, so none was compared.", "With spin–orbit coupling a gap in r²SCAN is usually too narrow, so it needn't be nearer the real one than the gap without."], "caution": "Some of these results are doubtful; see the notes after them.", "values": {"formation_energy_eV_per_atom": -1.542, "energy_above_hull_meV_per_atom": 40, "cohesive_energy_eV_per_atom": 6.54, "band_gap_eV": 0.55, "gap_is_direct": true, "least_direct_gap_eV": 0.55, "density_g_per_cm3": 8.37, "volume_Å3_per_atom": 14.62, "magnetic_order": "none", "formation_energy_with_spin_orbit_eV_per_atom": -1.543, "band_gap_with_spin_orbit_eV": 0.43, "least_direct_gap_with_spin_orbit_eV": 0.43, "dimensions_of_bonding": 3, "is_polar": false, "nearest_neighbours_Å": {"Ta–N": 1.95, "Ce–N": 2.09, "La–N": 2.39}, "neighbours": {"La": "9 N (1 at 2.39 and 8 at 2.69 to 2.91 Å), 4 Ta (2 at 3.29 and 2 at 3.44 Å), 3 Ce (1 at 3.62 and 2 at 3.89 Å) and 2 La at 3.95 Å", "Ce": "9 N (1 at 2.09 and 8 at 2.74 to 2.90 Å), 4 Ta (2 at 3.32 and 2 at 3.50 Å), 3 La (1 at 3.62 and 2 at 3.89 Å) and 2 Ce at 3.85 Å", "Ta": "6 N (1 at 1.95, 4 at 2.03 and 1 at 2.48 Å), 4 La (2 at 3.29 and 2 at 3.44 Å) and 4 Ce (2 at 3.32 and 2 at 3.50 Å) [TaN₆ octahedron, uneven bonds, angles 86 to 94°]", "N1": "3 Ce (1 at 2.09 and 2 at 2.90 Å), 1 Ta at 2.48 Å and 2 La at 2.91 Å", "N2": "1 Ta at 1.95 Å, 3 La (1 at 2.39 and 2 at 2.88 Å) and 2 Ce at 2.86 Å", "N3": "2 Ta at 2.03 Å (180° apart), 2 La at 2.69 Å and 2 Ce at 2.74 Å"}, "lowest_mixture_of_other_formulas": [{"formula": "La3Ta2N6", "space_group": "I4/mmm", "share_of_atoms": 0.524, "formation_energy_eV_per_atom": -1.643, "structure_is_from": "the Materials Project"}, {"formula": "CeTaN3", "space_group": "Pnma", "share_of_atoms": 0.238, "formation_energy_eV_per_atom": -1.554, "structure_is_from": "our own calculations"}, {"formula": "Ce3N4", "space_group": "R-3m", "share_of_atoms": 0.222, "formation_energy_eV_per_atom": -1.582, "structure_is_by_analogy": true}, {"formula": "N2", "space_group": "Pa-3", "share_of_atoms": 0.016, "formation_energy_eV_per_atom": -0.016, "structure_is_from": "the Materials Project"}], "energy_above_that_mixture_meV_per_atom": 40}, "structure": {"cell": {"a": 5.704, "b": 12.533, "c": 5.727}, "sites": [["La", "4c", 0, 0.1086, 0.25], ["Ce", "4c", 0, 0.3976, 0.25], ["Ta", "4c", 0, 0.7625, 0.25], ["N", "4c", 0, 0.5644, 0.25], ["N", "4c", 0, 0.9182, 0.25], ["N", "8d", 0.25, 0.25, 0]], "relaxed_in": "r²SCAN", "before_relaxation": {"source": "a calculated one from the Alexandria database", "space_group": "Cmcm", "cell": {"a": 5.739, "b": 12.519, "c": 5.76}, "sites": [["La", "4c", 0, 0.1087, 0.25], ["Ce", "4c", 0, 0.3963, 0.25], ["Ta", "4c", 0, 0.7614, 0.25], ["N", "4c", 0, 0.565, 0.25], ["N", "4c", 0, 0.9191, 0.25], ["N", "8d", 0.25, 0.25, 0]]}}, "notes_on_the_results": {"notes": ["With a gap as narrow as this crystal's, r²SCAN can put the wrong valley lowest, as it does in Ge.", "Through its 9 N, La shares faces with 5 Ce and 4 Ta, edges with 2 La and 2 Ce, and corners with 8 La and 1 Ta. Through its 9 N, Ce shares faces with 5 La and 4 Ta, edges with 2 La and 2 Ce, and corners with 8 Ce and 1 Ta. Through its 6 N, Ta shares faces with 4 La and 4 Ce, and corners with 1 La, 1 Ce and 4 Ta (Ta–N–Ta 180°).", "No moments survive from a start with parallel spins.", "The band gap is direct, at the zone-boundary point k = (0, 1, 0). Here k is in the reciprocal axes of the conventional cell.", "At its size, the gap in r²SCAN is typically 20 to 40% too narrow, by our tests, and can be under half the real one."]}, "run_times": {"relaxation_and_ground_state": ["The learned potential PET-MAD, first guess at the structure, which DFT may not use (14 atoms): 10 s on 4 vCPUs (AMD EPYC).", "r²SCAN single point, 4 runs (14 atoms): from 14 s (72 k-points) to 38 s (288 k-points) on 4 vCPUs (Intel Xeon), summing to 1.8 min.", "r²SCAN relaxation (14 atoms, 96 k-points, 7 steps): 18 s on 16 vCPUs (Intel Xeon).", "r²SCAN single point with band energies (14 atoms, 120 k-points, bands at 127 k-points): 5 s on 16 vCPUs (AMD EPYC).", "r²SCAN single point with band energies, 2 runs (14 atoms, 120 k-points): 17 s (bands at 18 k-points) and 19 s (bands at 6 k-points) on 4 vCPUs (Intel Xeon).", "r²SCAN+SOC single point with band energies, 2 runs (14 atoms, 72 k-points): 8 s (with a search for the band edges over many further k-points) and 13 s (bands at 9 k-points) on 16 vCPUs.", "Together these used 22 vCPU-minutes."]}}